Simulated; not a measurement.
{"formula": "Ag2MgSnS4", "space_group": "I-4", "property": "infrared spectrum", "method": {"name": "r²SCAN, from the harmonic vibrations at Γ and the Born charges", "program": "dft", "known_error": "In our tests of r²SCAN on 200 measured infrared and Raman lines of 41 crystals, half of the frequencies were within 1.6% and nine in ten within 7%, soft ones worst, but no intensity was compared with a measurement."}, "notes": ["By symmetry, the optical modes are 3A, seen in Raman spectra alone; and 6B + 6E, seen in both Raman and infrared spectra.", "The lines are at their harmonic, transverse frequencies. Stability away from Γ wasn't calculated. Only some are described one by one, mostly the strongest. Intensities are areas, averaged over directions and for a mole of the formula as it's written. A relative one has the largest as 100. Brackets give the direction of the field that is absorbed. Only the main shares of the kinetic energy are given. A line with no motion named may still stretch bonds.", "The values leave out spin–orbit coupling.", "The remaining notes are on the crystal's structure and ground state.", "r²SCAN puts Cu's and Ag's filled d levels too high, so such a compound's gap is typically 0.6 to 1.1 eV too narrow, and can close."], "structure": {"cell": {"a": 5.84, "c": 11.212}, "sites": [["Ag", "2a", 0, 0, 0], ["Ag", "2c", 0, 0.5, 0.25], ["Mg", "2b", 0, 0, 0.5], ["Sn", "2d", 0, 0.5, 0.75], ["S", "8g", 0.2305, 0.254, 0.6254]], "relaxed_in": "r²SCAN", "starting_structure": "a calculated one from the Alexandria database"}, "values": {"infrared_active_lines": 12, "strongest_line_cm-1": 319, "its_intensity_km_per_mol": 716, "total_intensity_km_per_mol": 2118, "highest_polar_longitudinal_frequency_cm-1": 384, "lines": [{"frequency_cm-1": 32, "symmetry": "E (⊥ c)", "relative_intensity": 0, "raman_active": true, "kinetic_energy": "Ag 82%"}, {"frequency_cm-1": 88, "symmetry": "E (⊥ c)", "relative_intensity": 2, "raman_active": true, "kinetic_energy": "Ag 44%, Sn 33%, S 16%"}, {"frequency_cm-1": 153, "symmetry": "E (⊥ c)", "relative_intensity": 6, "raman_active": true, "kinetic_energy": "S 40%, Mg 26%, Ag 18%"}, {"frequency_cm-1": 184, "symmetry": "B (∥ c)", "relative_intensity": 7, "raman_active": true, "kinetic_energy": "S 53%, Sn 24%"}, {"frequency_cm-1": 209, "symmetry": "B (∥ c)", "relative_intensity": 23, "raman_active": true, "kinetic_energy": "S 73%, Mg 19%"}, {"frequency_cm-1": 210, "symmetry": "E (⊥ c)", "relative_intensity": 23, "raman_active": true, "kinetic_energy": "S 86%"}, {"frequency_cm-1": 319, "symmetry": "E (⊥ c)", "relative_intensity": 100, "raman_active": true, "kinetic_energy": "S 53%, Mg 33%"}, {"frequency_cm-1": 349, "symmetry": "E (⊥ c)", "relative_intensity": 63, "raman_active": true, "kinetic_energy": "S 66%, Mg 27%", "motion": "stretches Mg–S and Sn–S"}, {"frequency_cm-1": 349, "symmetry": "B (∥ c)", "relative_intensity": 71, "raman_active": true, "kinetic_energy": "S 70%, Mg 22%", "motion": "stretches Mg–S and Sn–S"}], "all_absorbing_lines_cm-1": [32, 54, 63, 88, 153, 184, 209, 210, 319, 324, 349, 349], "their_relative_intensities": [0, 0, 0, 2, 6, 7, 23, 23, 100, 0, 63, 71]}, "ground_state": {"method": "r²SCAN", "program": "dft", "energy_above_hull_meV_per_atom": 5, "magnetic_order": "none"}, "notes_on_the_results": {"notes": ["The Born charges, as means over directions and each element's atoms, are 1.07 for Ag, 2.01 for Mg, 3.12 for Sn and −1.82 for S."]}, "run_times": {"this_property": ["r²SCAN DFPT Γ-point phonons, permittivity and Born charges with their ground state (8 atoms, 128 k-points, 128-point k-mesh for the field's response in a reduced basis): 7.4 min on 16 vCPUs (Intel Xeon)."]}}